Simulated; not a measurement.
{"formula": "Gd2TeS2", "space_group": "P-3m1", "property": "Bader charges", "method": {"name": "r²SCAN+rVV10, with Bader's analysis of the density", "program": "our DFT code", "known_error": "In our tests on over 100 crystals, our DFT code's and VASP's mean charges of an element differed by 0.01 e in the median, and by about 0.3 e at most, in perchlorates, where our DFT code's match a calculation with all the electrons."}, "notes": ["A Bader charge is not an oxidation state: in a salt it's usually smaller, and in an alloy it also counts how the atoms share the space.", "Our own script averages the atoms' charges, and gives any maximum of the density on a bond between two like atoms of a non-metal or metalloid to those atoms.", "The values leave out spin–orbit coupling.", "The remaining notes are on the crystal's structure and ground state.", "The gap in r²SCAN+rVV10 is typically 20 to 30% too narrow, by our tests.", "With spin–orbit coupling a gap in r²SCAN+rVV10 is usually too narrow, so it needn't be nearer the real one than the gap without.", "r²SCAN+rVV10 can choose the wrong magnetic order, or give one to a crystal that really has none."], "values": {"mean_charges_e": {"Gd": 1.89, "Te": -1.24, "S": -1.27}, "mean_basin_volumes_Å3": {"Gd": 17.6, "Te": 42.5, "S": 28.3}}, "structure": {"cell": {"a": 4.51, "c": 7.633}, "sites": [["Gd", "2d", "1/3", "2/3", 0.2673], ["Te", "1a", 0, 0, 0], ["S", "2d", "1/3", "2/3", 0.6347]], "relaxed_in": "r²SCAN+rVV10", "starting_structure": "a calculated one from the Open Quantum Materials Database"}, "ground_state": {"method": "r²SCAN+rVV10", "program": "our DFT code", "energy_above_hull_meV_per_atom": 2, "magnetic_order": "antiferromagnetic"}, "run_times": {"this_property": ["Our DFT code, r²SCAN+rVV10 single point with Bader charges (10 atoms, 160 k-points, spin-polarised): 28 s on 16 vCPUs (Intel Xeon)."]}}